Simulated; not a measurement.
{"formula": "Sr3LaCr2O8", "space_group": "Amm2", "property": "effective masses", "method": {"name": "r²SCAN+U without spin–orbit coupling or phonons, as the bare bands' conductivity masses, averaged over each edge's carriers at 300 K", "program": "The DFT code and BoltzTraP2 26.3.1", "known_error": "We have no test on magnets, whose masses depend strongly on the functional and the U."}, "notes": ["A carrier's mass is the harmonic mean over directions.", "The distance to the next band is the least at one k-point, among the states within 0.1 eV of the edge.", "The masses are averaged over magnetic domains.", "The moments are held in their order, which a real crystal may have lost at 300 K. Another order, even of nearly the same energy, can halve or double a heavy mass.", "Values are capped at 50 mₑ. A heavier mass is only rough, and the interpolation's noise can make it far too light.", "These masses can depend strongly on the U, and with the same U two codes differed by a quarter in one of our tests. Real carriers in such a crystal may hop as small polarons, which are left out.", "The remaining notes are on the crystal's structure and ground state.", "In our tests on oxides, the gap in r²SCAN with a U missed measured ones by 0.5 eV on average, and was about as often too wide as too narrow.", "r²SCAN+U can choose the wrong magnetic order, or give one to a crystal that really has none."], "caution": "Some of these results are doubtful; see the notes after them.", "structure": {"cell": {"a": 5.384, "b": 5.399, "c": 12.587}, "sites": [["Sr", "2a", 0, 0, 0], ["Sr", "2a", 0, 0, 0.2888], ["Sr", "2b", 0.5, 0, 0.4977], ["La", "2b", 0.5, 0, 0.7863], ["Cr", "2a", 0, 0, 0.6409], ["Cr", "2b", 0.5, 0, 0.1414], ["O", "2a", 0, 0, 0.4845], ["O", "2a", 0, 0, 0.8045], ["O", "2b", 0.5, 0, 0.3023], ["O", "2b", 0.5, 0, 0.9755], ["O", "8f", 0.2492, 0.2441, 0.6452]], "relaxed_in": "r²SCAN+U (U = 1 eV on Cr)", "starting_structure": "a guess, made by putting other elements into another crystal's structure, and relaxing or resizing it with learned potentials"}, "values": {"electron_mass_mₑ": 2.3, "electron_masses_by_direction_mₑ": {"along b": 1.5, "along a": 1.5, "along c": "over 50"}, "electron_density_of_states_mass_mₑ": 8.8, "effective_density_of_conduction_states_at_300_K_per_cm3": 6.6e+20, "distance_to_the_next_conduction_band_of_its_spin_eV": 1.79, "hole_mass_mₑ": 2.7, "hole_masses_by_direction_mₑ": {"along b": 1.8, "along a": 1.8, "along c": "over 50"}, "hole_density_of_states_mass_mₑ": 8.0, "effective_density_of_valence_states_at_300_K_per_cm3": 5.7e+20, "distance_to_the_next_valence_band_of_its_spin_eV": 0.22}, "ground_state": {"method": "r²SCAN+U", "program": "dft", "energy_above_hull_meV_per_atom": 0, "magnetic_order": "antiferromagnetic"}, "notes_on_the_results": {"notes": ["Electrons: 1.53 mₑ along b, 1.54 along a and 390 along c, with a harmonic mean of 2.30. Their density-of-states mass, with all bands and valleys, is 8.82 mₑ. At the edge's own wavevector, the next band of its spin lies 1.96 eV higher. Among the states within 0.1 eV of the edge, that vertical distance falls to about 1.79 eV.", "Holes: 1.82 mₑ along b, 1.83 along a and over 650 along c, with a harmonic mean of 2.73. Their density-of-states mass, with all bands and valleys, is 8.00 mₑ. At the edge's own wavevector, the next band of its spin lies 0.42 eV lower. Among the states within 0.1 eV of the edge, that vertical distance falls to about 0.22 eV.", "The gap of these bands, 0.33 eV, is well under HSE06's, 1.90, but HSE06 can overstate the gaps of such compounds, so either may be the nearer.", "The real crystal may be a metal, without these band edges.", "The magnetic cell is twice as large as the crystal's primitive cell. That folds the bands, so the next band can be the same one, brought from another wavevector."]}, "run_times": {"this_property": ["r²SCAN+U single point with band energies, 6 runs (28 atoms, 120 k-points, spin-polarised): from 70 s (bands at 1 k-point) to 4.3 min (bands at 320 k-points) on 16 vCPUs (AMD EPYC), summing to 19 min.", "BoltzTraP2, band interpolation and Boltzmann transport (28 atoms, 10 bands, 612 irreducible k-points): 9 s on 4 vCPUs (AMD EPYC).", "Together these used 5.0 vCPU-hours."]}}